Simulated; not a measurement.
{"formula": "PdS2", "space_group": "Pbca", "property": "relaxed structure and ground state", "method": {"name": "MS2", "program": "VASP 6.6.1", "in_general": "The crystal is relaxed with density functional theory in VASP, a plane-wave PAW code, using MS2, a meta-GGA functional, with spin. DFT starts from a learned potential's guess (PET-MAD or PET-OMat) where that lies near the starting structure, and from the starting structure too where the guess goes far. A few collinear magnetic orders are tried wherever a moment survives, and the relaxation keeps the starting symmetry unless such an order lowers it. All this is at 0 K, for perfectly ordered crystals, without zero-point energy, spin–orbit coupling, a Hubbard U or long-range dispersion forces. VASP gives the energies, forces and stresses, and our own optimiser moves the atoms and the cell, with the stress corrected for the finite cutoff. In our tests, runs on one structure settled in states up to 0.17 eV per atom apart, and volumes were up to 8% too small."}, "structure": {"cell": {"a": 5.445, "b": 5.54, "c": 8.153}, "sites": [["Pd", "4a", 0, 0, 0], ["S", "8c", 0.103, 0.1091, 0.4211]], "relaxed_in": "MS2", "starting_structure": "a measured one from the Crystallography Open Database", "before_relaxation": {"space_group": "Pbca", "cell": {"a": 5.46, "b": 5.541, "c": 7.531}, "sites": [["Pd", "4a", 0, 0, 0], ["S", "8c", 0.107, 0.112, 0.425]]}}, "values": {"volume_Å3_per_atom": 20.49, "density_g_per_cm3": 4.61, "formation_energy_eV_per_atom": -0.261, "band_gap_eV": 0.81, "least_direct_gap_eV": 1.45, "magnetic_order": "none"}, "measured": ["Measured at an unlisted temperature: a = 5.460 Å, b = 5.541 Å and c = 7.531 Å (Grønvold and Røst, Acta Crystallographica 10, 329, 1957; COD 2310589). The relaxed volume is 7.9% larger. In the measured cell, the relaxed fractional coordinates put every atom within 0.04 Å of its measured place."], "notes_on_the_results": {"notes": ["Relaxed PdS₂: space group Pbca, 12 atoms in the primitive cell, 20.49 Å³ per atom, 4.61 g/cm³", "Neighbours: Pd has 4 S at 2.33 Å [PdS₄ square, angles 87 to 93°]. S has 1 S at 2.09 Å and 2 Pd at 2.33 Å. The shortest Pd–Pd distance is 3.88 Å.", "The strongest bonds, judged by their lengths, form layers, and the shortest contact between those is Pd–S at 3.53 Å.", "Formation energy: −0.261 eV per atom, from fcc Pd (space group Fm-3m, ferromagnetic in MS2, unlike the real metal) and orthorhombic S₈ (space group Fddd).", "Magnetism: no moments survive from a start with parallel spins.", "Band gap (MS2): 0.81 eV, indirect, from Γ to a point near k = (0.37, 0.44, 0). The least direct gap is 1.45 eV, at a point near k = (0.25, 0, 0). Here k is in the reciprocal axes of the conventional cell."]}, "run_times": {"this_calculation": ["VASP, MS2 single point (12 atoms, 24 k-points, spin-polarised, light settings): 2.8 min on 4 vCPUs (AMD EPYC).", "VASP, MS2 single point (12 atoms, 128 k-points): 3.7 min on 16 vCPUs (AMD EPYC).", "The learned potential PET-OMat, finite-difference Hessian to precondition DFT's relaxation, 2 runs (12 atoms): 8 s each on 4 vCPUs.", "VASP, MS2 relaxation, 2 runs (12 atoms): 7.2 min (36 k-points, 4 steps) and 9.2 min (90 k-points, 3 steps) on 16 vCPUs (AMD EPYC).", "VASP, MS2 single point with band energies (12 atoms, 90 k-points, bands at 145 k-points): 21 min on 16 vCPUs (AMD EPYC).", "Together these used 11 vCPU-hours."]}}